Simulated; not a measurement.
{"material": "Al0.75Sc0.25N with B on 8.33% of the cation sites, as a (0001) film at -2% biaxial strain", "wanted": "its permittivity, stiffness and piezoelectric constants", "series": ["Wurtzites with 4 B on cation sites, in a cell of 48 formula units, as a film at -2% strain: the host changes", "Al0.75Sc0.25N with 4 B on cation sites, in a cell of 48 formula units, as a film: the strain changes", "Al0.75Sc0.25N with 4 X on cation sites, in a cell of 48 formula units, as a film at -2% strain: the element X changes", "Al0.75Sc0.25N with n B on cation sites, in a cell of 48 formula units, as a film at -2% strain: the number n changes"], "method": "Plane-wave PAW DFT in our DFT code, at 0 K, in a neutral periodic cell of 48 formula units, Al32Sc12B4N48, with a smooth cutoff centred at 570 eV (510 in HSE06). Structures were searched with the learned potential PET-MAD, and relaxed on the forces of r²SCAN+rVV10. The cations are in one fixed quasi-random arrangement. The film is a bulk cell with no surfaces, whose plane is held at this strain from the same composition's stress-free wurtzite phase (positive is tensile). Its height is free. Values in r²SCAN, PBEsol and LDA are each relaxed again in that functional, on its own lattice. Gaps are between the last filled and the first empty level on four k-points that include Γ, after a search for lower electronic states, and HSE06's are on the r²SCAN+rVV10 structures. Optical permittivities and Born charges are by perturbation theory, on k-points that our DFT code refines. The ions' harmonic response, the stiffness and the Berry phases are by finite differences on the k-point (¼, ¼, ¼).", "definitions": "Permittivities are relative and at fixed strain, stiffnesses are at fixed field, and piezoelectric constants are the proper ones. All are those of one domain, with no part from moving walls, hopping defects or a change of phase. Axis 3 is c, from a cation to the anion that it bonds along c, and the tensors are averaged about it. d33f = e33/C33 and e31f = e31 − e33·C13/C33 are a clamped film's, kt² = e33²/(e33² + ε₀·ε33·C33), and the sound speed is the longitudinal one at open circuit. Stiffnesses are the slopes of the stress in the strained state, and C13 is that of σ3. The effective polar frequency is that at which one vibration with all the Born charges' strength would give the ions' part of the permittivity. The shifts are means along axis 3, for a field or a strain along it, and linearity is tested only there. Coordinations are Hoppe's effective ones.", "known_errors": ["Mean errors of r²SCAN+rVV10 against measurements at room temperature, with marks that were set beforehand: undoped wurtzites' stiffness, 5% on 15 values (mark 10%); undoped wurtzites' piezoelectric constants, 17% on 6 values (mark 20%); undoped wurtzites' static permittivity, 8% on 5 values (mark 15%); AlScN's stiffness, 5% on 14 values (mark 10%) and 8% on 6 changes with doping (mark 50%); AlScN's piezoelectric constants e, 10% on 11 values (mark 20%) and 22% on 2 changes with doping (mark 50%); AlScN's piezoelectric constants d, 13% on 7 values (mark 30%); d33 in wurtzite alloys other than AlScN, 57% on 4 values (mark 30%), which misses; their gain in d33, 37% on 6 changes with doping (mark 50%); AlN alloys' coupling, 36% on 7 values (mark 30%) and 65% on 2 changes with doping (mark 50%), which misses; AlN alloys' sound speed, 6% on 5 values (mark 7%) and 20% on 3 changes with doping (mark 50%); AlN alloys' static permittivity, 19% on 8 values (mark 20%); wurtzites' optical permittivity, 12% on 11 values (mark 10%) and 37% on 5 changes with doping (mark 50%), which misses.", "For AlN and its alloys alone, the sizes were off by these amounts: static permittivity −35 to +15% (9 values); constants e −13 to +24% (14 values); constants d −22 to +28% (9 values); coupling −4 to +94% (7 values); stiffness −16 to +14% (19 values); optical permittivity −6 to −3% (3 values).", "Most alloys' measured values are films' or resonators', and laboratories differ by up to about half, so that error may not all be the method's. Strained films, GaN's piezoelectric constants and hosts other than AlN, GaN and ZnO weren't checked against measurements.", "Against denser k-meshes, in three alloys, the semilocal permittivities, stiffnesses and e33 moved by 0.2% at most, and the shears' e by under 2%.", "In 8 polar cells VASP, along our DFT code's patterns of shifts, differed on average by 12.6% in the ions' part of ε33, 1.2% in e33 and 0.3% in C33.", "In 12 nitride alloys, the standard deviation between two or three quasi-random arrangements was 0 to 8% in e33, 1 to 12% in d33f and 0 to 5% in ε33."], "phases": {"wurtzite": {"static_permittivity_33": {"r²SCAN+rVV10": 11.34, "r²SCAN": 11.37, "PBEsol": 12.12, "LDA": 11.92}, "static_permittivity_11": {"r²SCAN+rVV10": 9.75, "r²SCAN": 9.72, "PBEsol": 10.54, "LDA": 10.46}, "optical_permittivity_33": {"r²SCAN+rVV10": 5.08, "r²SCAN": 5.06, "PBEsol": 5.57, "LDA": 5.51}, "optical_permittivity_11": {"r²SCAN+rVV10": 4.89, "r²SCAN": 4.86, "PBEsol": 5.34, "LDA": 5.3}, "e33_C_per_m2": {"r²SCAN+rVV10": 1.71, "r²SCAN": 1.63, "PBEsol": 1.82, "LDA": 1.96}, "e31_C_per_m2": {"r²SCAN+rVV10": -0.65, "r²SCAN": -0.64, "PBEsol": -0.62, "LDA": -0.63}, "e15_C_per_m2": {"r²SCAN+rVV10": -0.44, "r²SCAN": -0.42, "PBEsol": -0.43, "LDA": -0.43}, "d33f_pm_per_V": {"r²SCAN+rVV10": 5.82, "r²SCAN": 5.5, "PBEsol": 6.79, "LDA": 7.13}, "e31f_C_per_m2": {"r²SCAN+rVV10": -1.39, "r²SCAN": -1.33, "PBEsol": -1.45, "LDA": -1.54}, "thickness_coupling_kt2_percent": {"r²SCAN+rVV10": 9.0, "r²SCAN": 8.2, "PBEsol": 10.3, "LDA": 11.7}, "C33_GPa": {"r²SCAN+rVV10": 294, "r²SCAN": 296, "PBEsol": 268, "LDA": 275}, "C11_GPa": {"r²SCAN+rVV10": 323, "r²SCAN": 323, "PBEsol": 300, "LDA": 312}, "C12_GPa": {"r²SCAN+rVV10": 156, "r²SCAN": 154, "PBEsol": 149, "LDA": 157}, "C13_GPa": {"r²SCAN+rVV10": 128, "r²SCAN": 126, "PBEsol": 122, "LDA": 128}, "C44_GPa": {"r²SCAN+rVV10": 87, "r²SCAN": 88, "PBEsol": 80, "LDA": 83}, "sound_speed_along_c_km_per_s": {"r²SCAN+rVV10": 9.75, "r²SCAN": 9.76, "PBEsol": 9.4, "LDA": 9.47}, "gap_eV": {"r²SCAN+rVV10": 2.75, "r²SCAN": 2.76, "PBEsol": 2.38, "LDA": 2.36, "HSE06": 3.56}, "lattice_constants_A": {"r²SCAN+rVV10": [3.142, 5.051], "r²SCAN": [3.146, 5.061], "PBEsol": [3.147, 5.051], "LDA": [3.123, 5.005]}, "what_explains_them_in_r²SCAN+rVV10": {"c_over_a": 1.608, "mean_u": 0.3772, "least_and_most_buckling_of_a_column_A": [0.39, 0.93], "volume_per_cation_site_A3": 21.59, "density_g_per_cm3": 3.395, "by_element": {"Al": {"coordination": 4.0, "bond_A": 1.883, "bader_charge_e": 2.5, "born_charge_11_33_e": [2.61, 2.74], "shift_against_N_pm_per_MV_per_cm": 0.23, "shift_against_N_pm_per_percent_of_strain": 0.72}, "B": {"coordination": 2.9, "bond_A": 1.503, "bader_charge_e": 2.26, "born_charge_11_33_e": [2.2, 2.7], "shift_against_N_pm_per_MV_per_cm": 0.12, "shift_against_N_pm_per_percent_of_strain": 0.68}, "Sc": {"coordination": 3.9, "bond_A": 2.055, "bader_charge_e": 1.87, "born_charge_11_33_e": [3.09, 3.2], "shift_against_N_pm_per_MV_per_cm": 0.36, "shift_against_N_pm_per_percent_of_strain": 2.24}, "N": {"coordination": 3.2, "bond_A": 1.822, "bader_charge_e": -2.32, "born_charge_11_33_e": [-2.69, -2.85]}}, "mean_stress_in_the_plane_GPa": -6.9, "effective_polar_frequency_11_33_per_cm": [610, 569], "ions'_part_of_the_permittivity_33": {"linear": 6.26, "between fields of ±1 MV/cm": 6.25}, "with_the_ions_clamped": {"e33_C_per_m2": -0.64, "C33_GPa": 445}, "ions'_part_of_e33_C_per_m2": {"linear": 2.35, "between strains of ±0.5%": 2.36}}}}, "changes": {"from": "Al0.75Sc0.25N with B on 8.33% of the cation sites, as a (0001) film at 0% biaxial strain", "the wurtzite phase's static permittivity along c": {"r²SCAN+rVV10": -0.8, "r²SCAN": -0.79, "PBEsol": -0.9, "LDA": -0.89, "methods_agree_on_the_sign": "yes"}, "the wurtzite phase's e33, in C/m²": {"r²SCAN+rVV10": -0.53, "r²SCAN": -0.52, "PBEsol": -0.56, "LDA": -0.57, "methods_agree_on_the_sign": "yes"}, "the wurtzite phase's d33 with its plane clamped, in pm/V": {"r²SCAN+rVV10": -3.36, "r²SCAN": -3.19, "PBEsol": -4.03, "LDA": -4.17, "methods_agree_on_the_sign": "yes"}, "the wurtzite phase's thickness coupling kt², in %": {"r²SCAN+rVV10": -7.1, "r²SCAN": -6.6, "PBEsol": -8.0, "LDA": -8.4, "methods_agree_on_the_sign": "yes"}, "the wurtzite phase's C33, in GPa": {"r²SCAN+rVV10": 50, "r²SCAN": 48, "PBEsol": 48, "LDA": 51, "methods_agree_on_the_sign": "yes"}}, "r²SCAN+rVV10_structure_of_the_wurtzite_phase": {"cell_A": [[9.425, 0.0, 0.0], [0.0, 10.883, 0.0], [0.0, 0.0, 10.102]], "fractional_positions": {"Al": "0.9997 0.9973 0.0001; 0.1676 0.2476 0.9986; 0.0004 0.1666 0.2469; 0.1589 0.4111 0.2407; 0.9931 0.0055 0.5046; 0.1547 0.2608 0.5021; 0.0022 0.1745 0.7527; 0.0048 0.4869 0.9716; 0.1557 0.9211 0.2623; 0.9843 0.4997 0.4944; 0.1520 0.7518 0.5002; 0.9794 0.6537 0.7417; 0.1561 0.9130 0.7487; 0.3307 0.1717 0.2605; 0.5006 0.4100 0.2475; 0.5120 0.2517 0.4927; 0.3290 0.4975 0.0020; 0.4920 0.7485 0.0000; 0.5040 0.9191 0.2605; 0.5059 0.7497 0.5099; 0.5043 0.9164 0.7480; 0.8456 0.2490 0.9869; 0.6745 0.1613 0.2551; 0.6737 0.0001 0.5046; 0.8359 0.2579 0.4970; 0.6845 0.1714 0.7410; 0.8366 0.7362 0.0019; 0.8396 0.9198 0.2558; 0.6691 0.5032 0.4977; 0.8264 0.7523 0.5002; 0.6665 0.6671 0.7531; 0.8386 0.9141 0.7495", "B": "0.2013 0.3902 0.7663; 0.9959 0.7103 0.2745; 0.8840 0.3953 0.7518; 0.6166 0.5289 0.0186", "Sc": "0.1406 0.7414 0.0099; 0.3311 0.9980 0.0069; 0.5154 0.2610 0.0053; 0.3318 0.9988 0.4896; 0.3374 0.1668 0.7382; 0.5141 0.4167 0.7527; 0.3231 0.6643 0.2550; 0.3268 0.4883 0.4984; 0.3223 0.6621 0.7440; 0.6750 0.9973 0.9943; 0.8373 0.4211 0.2262; 0.6689 0.6728 0.2400", "N": "0.9997 0.0023 0.1896; 0.1677 0.2442 0.1873; 0.9988 0.1685 0.4384; 0.1421 0.4166 0.4267; 0.9983 0.0087 0.6917; 0.1571 0.2731 0.6953; 0.0080 0.1595 0.9391; 0.1809 0.4061 0.9160; 0.0164 0.4881 0.1532; 0.1342 0.7531 0.2212; 0.9891 0.6712 0.4212; 0.1458 0.9148 0.4454; 0.9630 0.4931 0.6793; 0.1377 0.7492 0.6863; 0.9802 0.6494 0.9240; 0.1560 0.9146 0.9358; 0.3301 0.0005 0.2237; 0.5046 0.2409 0.2074; 0.3290 0.1881 0.4508; 0.5148 0.4141 0.4305; 0.3293 0.9837 0.6956; 0.5217 0.2419 0.6770; 0.3364 0.1750 0.9426; 0.5127 0.4484 0.9556; 0.3316 0.4823 0.1908; 0.4899 0.7648 0.1847; 0.3295 0.6761 0.4639; 0.5176 0.9108 0.4451; 0.3041 0.4729 0.7028; 0.5082 0.7552 0.6956; 0.3278 0.6624 0.9554; 0.5012 0.9053 0.9331; 0.6702 0.9954 0.2013; 0.8336 0.2371 0.1766; 0.6761 0.1639 0.4421; 0.8259 0.4183 0.4311; 0.6745 0.0018 0.6948; 0.8464 0.2659 0.6850; 0.6834 0.1730 0.9252; 0.8659 0.3945 0.8954; 0.6477 0.4996 0.1583; 0.8660 0.7514 0.1966; 0.6648 0.6690 0.4398; 0.8350 0.9176 0.4433; 0.6492 0.5213 0.6735; 0.8265 0.7525 0.6877; 0.6599 0.6536 0.9598; 0.8478 0.8991 0.9379"}}, "run_times": ["one phase's search with PET-MAD, and its r²SCAN+rVV10 relaxations in our DFT code, 2 runs (96 atoms): 271 to 345 s each on 8 vCPUs (AMD EPYC).", "one phase's r²SCAN+rVV10 relaxations in our DFT code as a clamped film, with starts and steps from PET-MAD (96 atoms): 162 s on 8 vCPUs (Intel Xeon).", "r²SCAN+rVV10 relaxations and responses to fields and strains, for 1 phase, in our DFT code (96 atoms): 1,822 s on 8 vCPUs (Intel Xeon).", "the phases relaxed again in r²SCAN, in our DFT code, with steps from PET-MAD (96 atoms): 60 s on 8 vCPUs (AMD EPYC).", "r²SCAN relaxations and responses to fields and strains, for 1 phase, in our DFT code (96 atoms): 780 s on 16 vCPUs (Intel Xeon).", "the phases relaxed again in PBEsol, in our DFT code, with steps from PET-MAD (96 atoms): 116 s on 8 vCPUs (Intel Xeon).", "PBEsol relaxations and responses to fields and strains, for 1 phase, in our DFT code (96 atoms): 950 s on 16 vCPUs (AMD EPYC).", "the phases relaxed again in LDA, in our DFT code, with steps from PET-MAD (96 atoms): 58 s on 8 vCPUs (AMD EPYC).", "LDA relaxations and responses to fields and strains, for 1 phase, in our DFT code (96 atoms): 367 s on 16 vCPUs (Intel Xeon).", "HSE06 single points in our DFT code, with a search for lower electronic states (96 atoms): 181 s on 16 vCPUs (Intel Xeon)."]}